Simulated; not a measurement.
{"formula": "C14H10N2O4PtS4", "space_group": "P-1", "property": "orbital make-up of the electronic states", "method": {"name": "r²SCAN+rVV10, with Löwdin's projections of the states", "program": "our DFT code", "known_error": "In our tests on 61 crystals, our DFT code and VASP agreed within 0.05 eV on a centre and 1 point on a share nine times in ten, but another choice of orbitals often changes a share by 10 to 60% of itself, and typically moves a centre by 0.1 eV, or by 0.3 for an early metal's d and 0.7 for a metal's p."}, "notes": ["Our DFT code projects the states on free atoms' orbitals, made orthogonal by Löwdin's method, and our own script averages over energy, so counts and shares are approximate.", "A shell's centre is the mean energy of the middle 80% of its filled states, over all its element's atoms, and its marks are the means around their 10% and 90% points. Its count includes its share of the bonds, so a formally empty shell has one too.", "Energies are from the valence-band top, and states are counted down to −12 eV. A shell may have gaps between its marks, so its centre is a mean and needn't be a level. Weight in a distant band can pull a mark far out, and the centre too.", "The shares of the highest filled and the lowest empty state are means over any states that are degenerate with them. Those within 0.3 eV can differ, since a flatter band nearby can outweigh that state.", "The rest of the states lies in shells that aren't named, such as most elements' outer s, or in no orbital, as between the atoms. Most metals' empty p shells aren't projected on, so their neighbours' counts and shares take in part of that weight.", "These states are calculated without spin–orbit coupling, which would split Pt 5d."], "caution": "Some of these results are doubtful; see the notes after them.", "structure": {"cell": {"a": 7.104, "b": 8.093, "c": 8.235, "alpha": 83.3, "beta": 68.8, "gamma": 63.22}, "sites": [["N", "2i", 0.0165, 0.6821, 0.3689], ["H", "2i", 0.1005, 0.4803, 0.7004], ["H", "2i", 0.1351, 0.2507, 0.5285], ["H", "2i", 0.1444, 0.8409, 0.4304], ["H", "2i", 0.2415, 0.3768, 0.037], ["H", "2i", 0.4942, 0.7161, 0.1769], ["Pt", "1a", 0, 0, 0], ["C", "2i", 0.0386, 0.555, 0.2638], ["C", "2i", 0.1766, 0.7376, 0.339], ["C", "2i", 0.2294, 0.4791, 0.1188], ["C", "2i", 0.371, 0.6656, 0.1957], ["C", "2i", 0.3996, 0.5362, 0.0797], ["C", "2i", 0.4306, 0.7896, 0.6525], ["C", "2i", 0.4895, 0.9253, 0.7167], ["O", "2i", 0.3267, 0.0751, 0.3659], ["O", "2i", 0.4287, 0.314, 0.475], ["S", "2i", 0.1704, 0.7919, 0.7632], ["S", "2i", 0.3008, 0.0675, 0.8993]], "relaxed_in": "r²SCAN+rVV10", "starting_structure": "a measured one from the Crystallography Open Database"}, "values": {"filled_shells": {"N 2p": {"electrons_per_atom": 3.0, "centre_eV": -7.23, "lower_mark_eV": -10.6, "upper_mark_eV": -3.6}, "H 1s": {"electrons_per_atom": 0.6, "centre_eV": -7.3, "lower_mark_eV": -10.6, "upper_mark_eV": -4.8}, "Pt 5d": {"electrons_per_atom": 8.7, "centre_eV": -2.22, "lower_mark_eV": -5.4, "upper_mark_eV": -0.2}, "C 2p": {"electrons_per_atom": 2.4, "centre_eV": -6.09, "lower_mark_eV": -10.0, "upper_mark_eV": -2.6}, "O 2p": {"electrons_per_atom": 4.6, "centre_eV": -4.3, "lower_mark_eV": -7.6, "upper_mark_eV": -1.0}, "S 3p": {"electrons_per_atom": 4.2, "centre_eV": -2.93, "lower_mark_eV": -7.0, "upper_mark_eV": -0.6}}, "shares_within_0.3_eV_of_the_valence_band_top_percent": {"S 3p": 42, "Pt 5d": 39, "O 2p": 12, "C 2p": 6, "the rest": 2}, "shares_within_0.3_eV_of_the_conduction_band_bottom_percent": {"C 2p": 68, "N 2p": 20, "O 2p": 4, "S 3p": 3, "the rest": 4}, "shares_of_the_highest_filled_state_percent": {"S 3p": 47, "Pt 5d": 37, "O 2p": 9, "C 2p": 5, "the rest": 2}, "shares_of_the_lowest_empty_state_percent": {"C 2p": 65, "N 2p": 18, "O 2p": 7, "S 3p": 5, "the rest": 5}}, "ground_state": {"method": "r²SCAN+rVV10", "program": "our DFT code", "energy_above_hull_meV_per_atom": 223, "magnetic_order": "none"}, "notes_on_the_results": {"notes": ["What a shell has below the lowest energy that is counted, as in the 2s bands of N, O and F, is left out, so its count can be short. That limit may run through a band here, so the marks and centres of N 2p, H 1s and C 2p may depend on it.", "The remaining notes are on the crystal's structure and ground state.", "In our tests on crystals of molecules, so narrow a gap in r²SCAN+rVV10 was typically 25 to 40% narrower than HSE06's."]}, "run_times": {"this_property": ["Our DFT code, r²SCAN+rVV10 single point with density of states (35 atoms, 80 k-points, 576-point k-mesh for the density of states): 78 s on 16 vCPUs (AMD EPYC)."]}}